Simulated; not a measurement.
{"formula": "NbMoO4", "space_group": "Cmmm", "property": "thermal expansion", "method": {"name": "harmonic phonons by finite displacements in r²SCAN+U", "program": "Our DFT code for the forces and phonopy 4.13 for the interpolation, with our own scripts for the force constants and sums", "known_error": "In our tests of r²SCAN, 11 of 136 crystals with a measured structure had an imaginary mode, and in 7 crystals whose lowest mode was at 20i to 73i cm⁻¹, VASP's lay within 9 cm⁻¹ of it."}, "notes": ["The remaining notes are on the crystal's structure and ground state.", "The gap in r²SCAN+U may be too narrow, but a U on Mo or W can also open a gap in a crystal that is really a metal.", "r²SCAN+U can choose the wrong magnetic order, or give one to a crystal that really has none."], "caution": "Some of these results are doubtful; see the notes after them.", "values": {"mean_linear_expansion_at_300_K_1e-6_per_K": null}, "structure": {"cell": {"a": 6.738, "b": 6.817, "c": 3.126}, "sites": [["Nb", "2a", 0, 0, 0], ["Mo", "2c", 0.5, 0, 0.5], ["O", "4g", 0.2902, 0, 0], ["O", "4j", 0, 0.187, 0.5]], "relaxed_in": "r²SCAN+U (U = 2.7 eV on Mo)", "starting_structure": "a calculated one from the Materials Project"}, "ground_state": {"method": "r²SCAN+U", "program": "our DFT code", "energy_above_hull_meV_per_atom": 13, "magnetic_order": "antiferromagnetic"}, "notes_on_the_results": {"notes": ["No expansion was calculated, since the quasi-harmonic approximation needs every phonon to be real.", "There are imaginary modes at 6 of the 8 wavevectors that were calculated. The lowest calculated mode is 144i cm⁻¹ at Γ. It has 60% of its kinetic energy on Nb and 30% on O, and moves the atoms mostly along c. So the crystal would distort at 0 K, unless zero-point motion prevents it. Heat can make such a structure stable, which harmonic phonons can't show.", "The remaining notes are on the crystal's structure and ground state.", "The crystal lies 13 meV per atom above another structure of this formula, one from our own calculations in space group I4_1md.", "A U works against bonds between atoms of Mo or W, and favours moments in their place. In this crystal, atoms of Mo or W have moments, and their polyhedra share edges or faces. Not all such neighbours really bond. But if these do, their moments, their couplings and the gap may be false, and a form with shorter bonds may be more stable. An oxide may also seem much more stable than it is: of 36 with such moments, the U lowered the energy above the hull in 28, and by over 100 meV per atom in 11."]}, "run_times": {"this_property": ["Our DFT code, r²SCAN+U single point, 44 runs (spin-polarised): from 13 s (12 atoms, 360 k-points) to 3.1 min (48 atoms, 90 k-points) on 16 vCPUs (AMD EPYC), summing to 62 min.", "Our DFT code, PBEsol+U single point, 2 runs (12 atoms, spin-polarised): 7 s (72 k-points) and 48 s (256 k-points) on 4 vCPUs.", "Our DFT code, PBEsol+U relaxation (12 atoms, 144 k-points, spin-polarised, 6 steps): 37 s on 4 vCPUs (Intel Xeon Platinum 8488C).", "Our DFT code, PBEsol+U single point with band energies, 2 runs (12 atoms, 256 k-points, spin-polarised): 19 s (bands at 30 k-points) and 62 s (bands at 144 k-points) on 4 vCPUs (Intel Xeon).", "Our DFT code, PBEsol+U DFPT permittivity and Born charges with their ground state (12 atoms, 150 k-points, 600-point k-mesh for the field's response in a reduced basis, 1,440-point k-mesh for the sum of the electric susceptibility, spin-polarised): 2.0 min on 16 vCPUs (AMD EPYC).", "phonopy, phonon spectrum and thermal properties from given force constants (6 atoms): 2 s on 4 vCPUs (AMD EPYC).", "phonopy, phonon density of states from given force constants (6 atoms): 2 s on 4 vCPUs (AMD EPYC).", "Together these used 17 vCPU-hours."]}}